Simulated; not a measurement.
{"film": "amorphous In–Ga–Zn oxide (In:Ga:Zn = 10:1:1)", "defect": "one added H", "series": "Added H atoms in amorphous In–Ga–Zn oxide (In:Ga:Zn = 10:1:1), from site to site", "method": "Plane-wave PAW DFT in our DFT code, at the one k-point (¼, ¼, ¼) and at the film's own fixed lattice. r²SCAN found the structures, with the middle of a smooth cutoff at 330 eV in the searches and then at 540 eV. HSE06, DD-PBE0 and HISS are single points at those structures, at 510 eV. DD-PBE0 has 1/ε∞ = 0.25 of exact exchange, by the film's calculated ε∞, and HISS is a double range-separated hybrid. An even number of electrons was relaxed without spin, and then tested for a lower magnetic state in r²SCAN, but in the hybrids only at saddles with a narrow gap. \"HSE06, relaxed\" is no single point, but has each structure converged again in HSE06. At each charge DFT relaxed starting structures about the site, and for a full shell that stayed there a learned potential proposed more. The lowest form at the site was taken, which needn't be the lowest in the cell. Where hops were searched, it then settled, step by step, into any lower minimum that it reaches with its electrons kept, either over less than 0.2 eV or, if that minimum is no hop away, by a way no higher than its lowest hop. Values are for the settled form unless they say otherwise. H was searched throughout one sphere, of radius 3.5 Å about an O, so its forms lie at different places. At +1 it's a hydroxyl. At −1 it was searched as H⁻ on metal, and separately as a hydroxyl beside two electrons that metals trap within 4.2 Å of the H, and a level takes the lower of those in each method unless it says otherwise. That second search mostly began by drawing two metals together as the O between them made way. It had no learned potential, hops or settling, so how fast its form arises is unknown, and charge 0 wasn't started from it. A hop moves an O or H by over 1.5 Å to another site, or changes what an H is bonded to. It keeps any trapped electrons at every minimum and saddle on its way, and in r²SCAN has a barrier back of at least 0.15 eV. Its barrier is r²SCAN's highest saddle over the start, with no zero-point energy or correction for images. Where it has several, those within 0.1 eV of that one were tested too, and some lower ones, as where its prefactor is large. Its rate adds the waiting time over any of them that lengthens the wait by a quarter or more in some method. An untested one may still be the slowest. A rate is along that one way, and counts no time in any minimum but the start. A hop's end may fall further. A single hop may be undone, so these aren't the activation energies of diffusion. Climbing-image nudged elastic bands (NEBs) ran towards the likeliest neighbouring minima. A saddle was sought at each hump, and any that converged was relaxed down both sides, until saddles, or NEBs with no hump, joined the two ends, or a few rounds had run. The lowest hops found are given, with each sort of end in turn. Rates are from harmonic transition-state theory with quantum modes and no thermal expansion, times Skodje and Truhlar's tunnelling factor for a parabolic barrier. A prefactor is one saddle's rate divided by exp(−barrier/kT), so it includes the zero-point energy, which the barrier leaves out. Every method's rate has r²SCAN's prefactor, in which any other mode within 15 cm⁻¹ of zero counts as 15. The modes are the whole cell's, at the lower cutoff. Structures and charges are r²SCAN's. In, Ga and Zn count as bonded to O within 2.65, 2.35 and 2.5 Å, and to H within 2.45, 2.2 and 2.25. A bond to O is broken or made if it passes that by 0.15 Å on both sides. Coordinates are in Å from the O, the vacant site, the H or the middle of two H.", "film's_making": "The film is modelled by 7 cubic, periodic and stoichiometric cells of 177 atoms, with no surface and no hydrogen of their own. A learned potential cooled each from a melt, at 30 K/ps from 1,900 to 700 K, at no pressure. Most compositions were cooled more slowly, but those like this one then tend to crystallise. 1 more of this film's cells was dropped for beginning to crystallise. r²SCAN relaxed the cells to zero pressure, though a cube keeps a shear stress of about 1 GPa, and aged them: it put a vacancy (neutral, and +2) or a proton at each O, or a hydride beside each metal atom, relaxed, undid that and relaxed again, and kept any form that was over 0.04 eV lower with no O–O or metal–metal bond. A wider search can still find lower ones. A sputtered or ALD film isn't made so, and its structure may differ.", "known_errors": "At 34 sites r²SCAN's search was repeated with twice the effort and another seed. Of their 50 lowest barriers, 37 stayed within 0.05 eV. The rest moved by a median of 24%, and three several-fold, mostly as the defect began in another form. At the full cutoff and with opposite finite differences, 12 hops' r²SCAN prefactors moved by 0.08 of a decade (root mean square; 20%), but the harmonic approximation itself wasn't tested. Converged again in cells eight times as large, in r²SCAN at the lower cutoff, 61 barriers moved by 0.10 eV (root mean square; 12% of their mean), and most where the defect rearranges the film widely. Nine more had saddles whose filled level lay over r²SCAN's conduction edge or within 0.3 eV of it, and at least four of those ionised. Even with their electrons kept at the defect, the nine fell by 25% on average (17% in HSE06 at those structures), and two by over 75%. At the same structures, 31 r²SCAN barriers differed in VASP by 0.05 eV (root mean square; 6%). Against the RPA at the same structures, 36 barriers of defects with H were on average 12% lower in r²SCAN, and 7 to 8% in HSE06 and DD-PBE0, while HISS's scattered by 12%. For 24 of bare vacancies, the root mean square difference was 5% in HSE06 and DD-PBE0, 10% in r²SCAN and 14% in HISS. ", "lab_check": "We found no measurement of single hops in a film, or of H⁻'s, so only H⁺'s long-range diffusion was tested. For H⁺ in crystalline In₂O₃, HSE06's diffusivity at 450 °C was 6 times the measured one, within our bar of 30 times, but its activation energy was 44% (0.21 eV) too high, which misses our bar of 25%. In amorphous InGaZnO₄, HSE06's diffusivity (a geometric mean of eight cells) was off from four measured ones by a factor of 12 (from the logarithms' root mean square), within the bar of 30, being about 12 times too low at 100 °C and 19 times too high at 400. Its activation energy was 54% (0.44 eV) over the slope through those four, which misses the bar of 25%, and the other methods' were 46 to 68% over. The search was widened after the first comparison, in which HSE06 had a factor of 14 and 61%. The four are from one study, by way of a later paper's figure, of films rich in H whose ratio we took to be 1:1:1, and don't lie on one line: deuterium's slope up to 200 °C is 0.89 eV, and H's from 300 °C is 1.29. In crystalline ZnO, where we set no bar as measured slopes disagree, HSE06's diffusivity at 300 °C was about 85 times two measured ones, which traps may lower. Models of films' anneals and transistors' drift that were built on like calculations have missed their tests against measurements.", "cell": {"atoms": "In60 Ga6 Zn6 O105", "side_Å": 13.34, "film's_density_g/cm³": 6.57}, "site": "cell 1, site 161, an O that was chosen at random, apart from its cell's others", "charges": [{"charge": "+1", "start": {"hydrogen_is": "a hydroxyl", "hydrogen": [{"nearest_O_Å": 0.97, "next_O_Å": 1.91, "between_those_O_Å": 2.76, "nearest_O's_metals": "In at 2.08 Å (5 O), In at 2.13 Å (6 O)", "Bader_charge_e": 0.61}]}, "search": "49 relaxations at neighbouring places, 53 NEBs and 70 saddles", "hops": [{"hop": "the proton moves to another O", "saddles_on_the_way": 4, "at_the_highest": "a rearrangement on the way", "H_moves_Å": [1.87], "film's_change": {"furthest_move": "In by 1.20 Å", "move_over_0.5_Å": "1 In, 1 Ga and 3 O", "bonds_broken": "2 In–O and 1 Ga–O", "bonds_made": "3 In–O and 1 Ga–O"}, "saddle": {"its_unstable_mode_moves_most": "Ga", "hydrogen": [{"nearest_O_Å": 1.001, "next_O_Å": 1.61, "between_those_O_Å": 2.59, "nearest_O's_metals": "In at 2.18 Å (6 O), In at 2.27 Å (6 O), Ga at 2.30 Å (5 O)", "Bader_charge_e": 0.6}], "atoms_within_3.5_Å_of_the_moving_H_xyz": "H 0.00 0.00 0.00; O 0.46 -0.16 0.88; O -0.37 0.40 -1.51; In 1.40 1.89 0.59; O 0.43 -2.28 -0.92; In 1.39 -0.80 -1.92; Ga 0.20 -2.44 0.86; In -1.09 0.22 2.35; O 2.31 0.87 -0.98; O -2.35 1.14 0.86; In -2.39 -0.11 -1.56; O -1.16 -2.04 2.04; O -0.22 2.34 2.13; O 0.04 3.21 -0.47; In -0.37 2.28 -2.45; O -2.74 -1.97 -0.54", "imaginary_wavenumber_cm⁻¹": 96}, "end": {"hydrogen_is": "a hydroxyl", "hydrogen": [{"nearest_O_Å": 0.975, "next_O_Å": 1.8, "between_those_O_Å": 2.77, "nearest_O's_metals": "In at 2.17 Å (6 O), In at 2.18 Å (6 O), In at 2.34 Å (6 O)", "Bader_charge_e": 0.6}]}, "end_over_the_start_eV": {"r²SCAN": 0.21, "HSE06": 0.25, "DD-PBE0": 0.25, "HISS": 0.32, "HSE06, relaxed": 0.26}, "barrier_eV": {"r²SCAN": 0.37, "HSE06": 0.37, "DD-PBE0": 0.37, "HISS": 0.45, "HSE06, relaxed": 0.39}, "barrier's_range_across_methods": {"eV": 0.08, "percent_of_their_mean": 20}, "zero-point_change_eV": 0.0, "rates": {"100 °C": {"prefactor_THz": 0.98, "log10_of_the_rate_per_second": {"r²SCAN": 6.9, "HSE06": 7.0, "DD-PBE0": 7.0, "HISS": 5.9, "HSE06, relaxed": 6.8}, "range_in_decades": 1.1, "H's_rate_over_D's": 1.0}, "250 °C": {"prefactor_THz": 0.92, "log10_of_the_rate_per_second": {"r²SCAN": 8.4, "HSE06": 8.4, "DD-PBE0": 8.4, "HISS": 7.6, "HSE06, relaxed": 8.2}, "range_in_decades": 0.8, "H's_rate_over_D's": 1.1}, "400 °C": {"prefactor_THz": 0.87, "log10_of_the_rate_per_second": {"r²SCAN": 9.1, "HSE06": 9.2, "DD-PBE0": 9.1, "HISS": 8.6, "HSE06, relaxed": 9.0}, "range_in_decades": 0.6, "H's_rate_over_D's": 1.1}}}, {"hop": "the proton moves to another O", "saddles_on_the_way": 1, "H_moves_Å": [2.83], "film's_change": {"furthest_move": "In by 1.25 Å", "move_over_0.5_Å": "1 In and 4 O", "bonds_broken": "2 In–O", "bonds_made": "2 In–O"}, "saddle": {"its_unstable_mode_moves_most": "In", "hydrogen": [{"nearest_O_Å": 0.98, "next_O_Å": 1.96, "between_those_O_Å": 2.85, "nearest_O's_metals": "Ga at 2.02 Å (5 O), In at 2.26 Å (6 O), In at 2.40 Å (5 O)", "Bader_charge_e": 0.58}], "atoms_within_3.5_Å_of_the_moving_H_xyz": "H 0.00 0.00 0.00; O 0.49 -0.53 0.67; O -0.26 1.67 -0.99; O -2.18 -0.87 0.34; Ga 2.24 -0.74 -0.32; In -0.66 0.49 2.32; In -2.40 0.91 -0.69; O 2.20 0.83 -1.28; In -0.12 -2.77 0.06; In 0.60 0.75 -2.79; O -1.91 1.87 1.31; In 1.54 2.55 -0.16; O 1.65 -2.37 -0.83; O -1.71 -0.04 -2.51; O 0.78 2.37 1.89", "imaginary_wavenumber_cm⁻¹": 64}, "end": {"hydrogen_is": "a hydroxyl", "hydrogen": [{"nearest_O_Å": 1.006, "next_O_Å": 1.61, "between_those_O_Å": 2.61, "nearest_O's_metals": "Ga at 2.02 Å (5 O), In at 2.21 Å (6 O), In at 2.29 Å (5 O)", "Bader_charge_e": 0.61}]}, "end_over_the_start_eV": {"r²SCAN": 0.25, "HSE06": 0.27, "DD-PBE0": 0.27, "HISS": 0.35, "HSE06, relaxed": 0.29}, "barrier_eV": {"r²SCAN": 0.85, "HSE06": 0.89, "DD-PBE0": 0.9, "HISS": 1.02, "HSE06, relaxed": 0.9}, "barrier's_range_across_methods": {"eV": 0.17, "percent_of_their_mean": 18}, "zero-point_change_eV": -0.02, "rates": {"100 °C": {"prefactor_THz": 10.0, "log10_of_the_rate_per_second": {"r²SCAN": 1.5, "HSE06": 0.9, "DD-PBE0": 0.9, "HISS": -0.7, "HSE06, relaxed": 0.9}, "range_in_decades": 2.3, "H's_rate_over_D's": 0.9}, "250 °C": {"prefactor_THz": 10.0, "log10_of_the_rate_per_second": {"r²SCAN": 4.8, "HSE06": 4.4, "DD-PBE0": 4.4, "HISS": 3.2, "HSE06, relaxed": 4.3}, "range_in_decades": 1.6, "H's_rate_over_D's": 1.0}, "400 °C": {"prefactor_THz": 9.9, "log10_of_the_rate_per_second": {"r²SCAN": 6.6, "HSE06": 6.3, "DD-PBE0": 6.3, "HISS": 5.4, "HSE06, relaxed": 6.3}, "range_in_decades": 1.3, "H's_rate_over_D's": 1.0}}}, {"hop": "the proton moves to another O", "saddles_on_the_way": 4, "H_moves_Å": [2.58], "film's_change": {"furthest_move": "In by 1.33 Å", "move_over_0.5_Å": "1 In and 3 O", "bonds_broken": "1 In–O", "bonds_made": "2 In–O"}, "saddle": {"its_unstable_mode_moves_most": "H", "hydrogen": [{"nearest_O_Å": 1.243, "next_O_Å": 1.26, "between_those_O_Å": 2.46, "nearest_O's_metals": "In at 2.19 Å (6 O), In at 2.25 Å (6 O), In at 2.40 Å (6 O)", "Bader_charge_e": 0.59}], "atoms_within_3.5_Å_of_the_moving_H_xyz": "H 0.00 0.00 0.00; O -0.90 -0.43 0.75; O 0.83 0.81 -0.48; In -0.32 1.89 0.99; O 1.06 0.85 2.14; O 0.90 -1.45 -1.93; In 2.65 0.20 0.50; In 0.27 -1.29 2.40; In -1.11 -1.83 -1.75; In 0.84 0.55 -2.61; O -1.49 2.29 -0.98; O 2.02 -1.74 1.17; O -2.91 -1.03 -1.13; In -3.13 -0.60 0.93; O -1.29 -0.14 -3.14", "imaginary_wavenumber_cm⁻¹": 1217}, "end": {"hydrogen_is": "a hydroxyl", "hydrogen": [{"nearest_O_Å": 0.978, "next_O_Å": 2.07, "between_those_O_Å": 3.04, "nearest_O's_metals": "In at 2.26 Å (6 O), In at 2.28 Å (6 O), In at 2.32 Å (6 O)", "Bader_charge_e": 0.57}]}, "end_over_the_start_eV": {"r²SCAN": 0.33, "HSE06": 0.3, "DD-PBE0": 0.3, "HISS": 0.31, "HSE06, relaxed": 0.32}, "barrier_eV": {"r²SCAN": 1.28, "HSE06": 1.26, "DD-PBE0": 1.27, "HISS": 1.34, "HSE06, relaxed": 1.27}, "barrier's_range_across_methods": {"eV": 0.09, "percent_of_their_mean": 7}, "zero-point_change_eV": -0.09, "rates": {"100 °C": {"prefactor_THz": 260.0, "log10_of_the_rate_per_second": {"r²SCAN": -2.8, "HSE06": -2.5, "DD-PBE0": -2.7, "HISS": -3.7, "HSE06, relaxed": -2.8}, "range_in_decades": 1.2, "H's_rate_over_D's": 6.4}, "250 °C": {"prefactor_THz": 58.0, "log10_of_the_rate_per_second": {"r²SCAN": 1.5, "HSE06": 1.7, "DD-PBE0": 1.6, "HISS": 0.8, "HSE06, relaxed": 1.5}, "range_in_decades": 0.8, "H's_rate_over_D's": 3.4}, "400 °C": {"prefactor_THz": 29.0, "log10_of_the_rate_per_second": {"r²SCAN": 3.9, "HSE06": 4.1, "DD-PBE0": 4.0, "HISS": 3.4, "HSE06, relaxed": 3.9}, "range_in_decades": 0.7, "H's_rate_over_D's": 2.6}}}], "notes": ["It also shifts to and from a neighbouring place, over less than 0.2 eV and with too low a barrier back to count as a hop."]}, {"charge": "−1", "start": {"hydrogen_is": "a hydroxyl", "hydrogen": [{"nearest_O_Å": 0.986, "next_O_Å": 2.76, "between_those_O_Å": 2.78, "nearest_O's_metals": "In at 2.15 Å (5 O), In at 2.17 Å (6 O), In at 2.35 Å (5 O)", "Bader_charge_e": 0.49}], "trapped_electrons": {"of_the_highest_filled_level": "In with 3 O has 21% (and gains 0.84 e)"}}, "search": "83 relaxations at neighbouring places, 28 NEBs and 34 saddles", "ionising": "It can give electrons to the conduction band. In r²SCAN the lowest such way found has its top 0.23 eV over the start. That is only an upper bound, and has no rate, since the band lies well over its true edge at this k-point. That way is lower than any hop that was found at this charge, so in r²SCAN it would probably ionise first.", "hops": [{"hop": "from a hydroxyl to H on metal", "saddles_on_the_way": 2, "H_moves_Å": [1.3], "film's_change": {"furthest_move": "O by 1.18 Å", "move_over_0.5_Å": "1 O and 1 In", "bonds_broken": "1 In–O", "bonds_made": "2 In–O"}, "saddle": {"its_unstable_mode_moves_most": "H", "hydrogen": [{"nearest_O_Å": 1.547, "its_metals": "In at 1.84 Å (3 O), In at 2.25 Å (4 O)", "Bader_charge_e": -0.11}], "atoms_within_3.5_Å_of_the_moving_H_xyz": "H 0.00 0.00 0.00; O 1.08 0.04 -1.10; In -1.65 0.25 0.77; In 1.22 -0.47 1.83; In -0.17 0.24 -2.77; O 0.27 1.20 2.68; O -0.05 -2.06 2.28; O 2.84 -1.05 0.72; O -2.98 -1.02 -0.26; In 2.26 1.93 -1.12; O -2.61 1.90 -0.24; O -0.75 -1.78 -2.60; In 2.55 -1.48 -1.40; O 0.60 2.45 -2.32; O 2.40 2.35 0.88", "imaginary_wavenumber_cm⁻¹": 578}, "end": {"hydrogen_is": "H on metal", "hydrogen": [{"nearest_O_Å": 2.238, "its_metals": "In at 1.77 Å (4 O), In at 2.02 Å (4 O)", "Bader_charge_e": -0.38}]}, "end_over_the_start_eV": {"r²SCAN": 0.53, "HSE06": 0.56, "DD-PBE0": 0.55, "HISS": 0.41}, "barrier_eV": {"r²SCAN": 0.73, "HSE06": 0.79, "DD-PBE0": 0.79, "HISS": 0.76}, "barrier's_range_across_methods": {"eV": 0.06, "percent_of_their_mean": 8}, "zero-point_change_eV": -0.16, "other_saddles_that_slow_it": [{"over_r²SCAN's_highest_eV": {"r²SCAN": -0.04, "HSE06": -0.09, "DD-PBE0": -0.1, "HISS": -0.25}, "imaginary_wavenumber_cm⁻¹": 99, "zero-point_change_eV": -0.08, "prefactor_THz": {"100 °C": 26.0, "250 °C": 13.0, "400 °C": 8.4}}], "rates": {"100 °C": {"prefactor_THz": 370.0, "log10_of_the_rate_per_second": {"HSE06": 3.6, "DD-PBE0": 3.7, "HISS": 4.3}, "range_in_decades": 0.7, "H's_rate_over_D's": 2.8}, "250 °C": {"prefactor_THz": 110.0, "log10_of_the_rate_per_second": {"HSE06": 6.1, "DD-PBE0": 6.1, "HISS": 6.7}, "range_in_decades": 0.6, "H's_rate_over_D's": 2.0}, "400 °C": {"prefactor_THz": 55.0, "log10_of_the_rate_per_second": {"HSE06": 7.4, "DD-PBE0": 7.5, "HISS": 8.0}, "range_in_decades": 0.6, "H's_rate_over_D's": 1.7}}, "notes": ["Its rates, and H's over D's (in r²SCAN), count the other saddle given too, while the barrier and the prefactor beside them are those of r²SCAN's highest alone. A height over it is from single points at both saddles, as the search left them, with spin tested only at a narrow gap."]}], "notes": ["At the start, in r²SCAN, the highest filled level lies over the conduction edge or within 0.3 eV of it, so in a larger cell the band may take its electrons.", "At the start, relaxing in HSE06 led to another structure, with a move of 1.0 Å, so that has no value."]}], "note_on_the_runs": "A run of rough relaxations has up to four, with the time of all and the steps of the longest.", "run_times": ["rough r²SCAN relaxations of a search, in our DFT code, 39 runs (178 atoms): 71 to 1,052 s each on 8 vCPUs (AMD EPYC, Intel Xeon).", "rough r²SCAN bands, with their saddles and descents, in our DFT code, 81 runs (178 atoms): 141 to 3,174 s each on 8 vCPUs (AMD EPYC, Intel Xeon).", "r²SCAN saddle search and single point, in our DFT code, 5 runs (178 atoms): 226 to 449 s each on 8 vCPUs (AMD EPYC).", "single points in HSE06, DD-PBE0, HISS, with the search for lower states, in our DFT code, 8 runs (178 atoms): 39 to 41 s each on one H200.", "HSE06 saddle search and single point, in our DFT code, 4 runs (178 atoms): 29 to 32 s each on one H200.", "r²SCAN relaxation and single point, in our DFT code, 4 runs (178 atoms): 210 to 270 s each on 8 vCPUs (AMD EPYC).", "HSE06 relaxation and single point, in our DFT code, 4 runs (178 atoms): 21 to 22 s each on one H200.", "the whole cell's rough r²SCAN force constants, by finite differences, in our DFT code, 6 runs (178 atoms): 190 to 237 s each on one H200.", "the whole cell's rough r²SCAN force constants, by finite differences, in our DFT code (178 atoms): 265 s on one H100.", "single points in r²SCAN, HSE06, DD-PBE0, HISS, with the search for lower states, in our DFT code, 2 runs (178 atoms): 55 to 57 s each on one H100."]}